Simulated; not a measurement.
{"formula": "Bi3AmRu4O14", "space_group": "R-3m", "property": "relaxed structure and formation energy", "method": {"name": "r²SCAN", "program": "dft", "known_error": "On compounds of Pa to Cm in our tests, with or without rVV10, it missed over 50 measured formation enthalpies by 0.07 to 0.08 eV per atom and 147 volumes by 2.2% on average."}, "notes": ["DFT took every step of the relaxation. No distortion of lower symmetry was looked for, except any that an order of spins or orbitals brings, so the crystal may be unstable against one.", "The values with spin–orbit coupling rest on a further run, with no atom moved and the spins started along c. All the others leave it out. With Pa to Cm we haven't tested the coupling's effect on the formation energy against measurement, and it can differ much between functionals and between programs.", "The hull is built from a list of measured and predicted phases of these elements, in the same method. Most of those were relaxed by a learned potential and then loosely by DFT, which in a few left the potential's cell as it was.", "In our tests the cohesive energies of 22 transition metals missed by 0.4 eV per atom on average, and a compound carries its elements' errors in proportion.", "In our tests the cohesive energies of Th to Cm missed by up to 1 eV per atom.", "Without spin–orbit coupling, which lowers free atoms of Tl, Pb, Bi and Po, the cohesive energy is too high.", "The density takes Am's mass number as 243.", "The states at the Fermi level are averaged over about 0.1 eV.", "A label such as Ru1 counts that element's sites, in the structure's order.", "Our list of phases has no other structure of this formula, so none was compared.", "Nearly all the compounds of Am from which the hull is built are copies of like elements' compounds, so a missing competing phase is likelier than usual.", "A partly filled 5f shell has several states in r²SCAN, and a calculation can end in one that is up to 0.1 eV per atom above the lowest, with another gap and another ranking of the magnetic orders. In our tests against measurement, r²SCAN bound trivalent americium too weakly, by about 0.8 eV for each Am atom, and tetravalent by 0.4. So it can make americium divalent where it really isn't.", "The moments on americium are the spins alone, without the orbital moment. In trivalent americium, the usual kind, the orbital moment cancels the spin, so americium may really have no moment.", "Americium has no stable isotope, so this crystal is radioactive.", "r²SCAN puts the filled 5f levels of americium too high and the empty ones too low, which can close a gap, and then makes its magnetic order unreliable.", "Without a U, r²SCAN can turn an insulating oxide or halide with moments into a metal.", "The magnetic orders were compared without spin–orbit coupling, which is strong on Ru, and can change which is lowest.", "r²SCAN can give a metal moments that are too large, or that the real one lacks, and can choose the wrong order."], "structure": {"cell": {"a": 7.271, "c": 18.03}, "sites": [["Bi", "9d", 0.5, 0, 0.5], ["Am", "3a", 0, 0, 0], ["Ru", "3b", 0, 0, 0.5], ["Ru", "9e", 0.5, 0, 0], ["O", "6c", 0, 0, 0.1227], ["O", "18h", 0.1356, 0.8644, 0.6943], ["O", "18h", 0.135, 0.865, 0.4426]], "relaxed_in": "r²SCAN", "before_relaxation": {"source": "a guess, made by putting other elements into another crystal's structure, with its cell estimated from like compounds, by learned potentials and a fit to DFT's volumes", "space_group": "R-3m", "cell": {"a": 7.259, "c": 17.938}, "sites": [["Bi", "9d", 0.5, 0, 0.5], ["Am", "3a", 0, 0, 0], ["Ru", "3b", 0, 0, 0.5], ["Ru", "9e", 0.5, 0, 0], ["O", "6c", 0, 0, 0.1231], ["O", "18h", 0.1352, 0.8648, 0.694], ["O", "18h", 0.1357, 0.8643, 0.4431]]}}, "values": {"formation_energy_eV_per_atom": -1.461, "energy_above_hull_meV_per_atom": 8, "cohesive_energy_eV_per_atom": 4.83, "band_gap_eV": 0.0, "states_at_fermi_level_per_eV_per_atom": 0.26, "unenhanced_sommerfeld_coefficient_mJ_per_K2_per_mol_of_atoms": 0.61, "density_g_per_cm3": 9.04, "volume_Å3_per_atom": 12.51, "magnetic_order": "ferrimagnetic", "kind_of_order_is_decided_in_this_method": true, "net_moment_μB_per_formula_unit": 5.53, "formation_energy_with_spin_orbit_eV_per_atom": -1.407, "band_gap_with_spin_orbit_eV": 0.0, "states_at_fermi_level_with_spin_orbit_per_eV_per_atom": 0.29, "dimensions_of_bonding": 3, "is_polar": false, "nearest_neighbours_Å": {"Ru–O": 1.99, "Am–O": 2.21, "Bi–O": 2.24}, "neighbours": {"Bi": "8 O (2 at 2.24 and 6 at 2.54 Å, the nearest two 180° apart)", "Am": "8 O (2 at 2.21 and 6 at 2.54 Å, the nearest two 180° apart)", "Ru1 and Ru2": "6 O at 1.99 to 2.01 Å [RuO₆ octahedron, angles 83 to 97°]", "O1": "1 Am at 2.21 Å and 3 Bi at 2.24 Å", "O2": "2 Ru at 2.00 Å (131° apart), 1 Bi at 2.54 Å and 1 Am at 2.54 Å", "O3": "2 Ru at 1.99 and 2.01 Å (133° apart) and 2 Bi at 2.54 Å"}, "shortest_distances_of_other_pairs_Å": {"Bi–Bi": 3.64, "Bi–Ru": 3.64, "Am–Ru": 3.64, "Ru–Ru": 3.64, "Bi–Am": 3.67}, "lowest_mixture_of_other_formulas": [{"formula": "RuO2", "space_group": "P4_2/mnm", "share_of_atoms": 0.524, "formation_energy_eV_per_atom": -1.193, "structure_is_from": "the Materials Project"}, {"formula": "Bi2O3", "space_group": "P2_1/c", "share_of_atoms": 0.341, "formation_energy_eV_per_atom": -1.284, "structure_is_from": "the Materials Project"}, {"formula": "Am11O20", "space_group": "P-1", "share_of_atoms": 0.128, "formation_energy_eV_per_atom": -3.176, "structure_is_by_analogy": true}, {"formula": "Ru", "share_of_atoms": 0.007}], "energy_above_that_mixture_meV_per_atom": 8}, "notes_on_the_results": {"notes": ["Through its 8 O, Bi shares edges with 4 Bi, 2 Am and 6 Ru. Through its 8 O, Am shares edges with 6 Bi and 6 Ru. Through its 6 O, Ru1 shares edges with 6 Bi, and corners with 6 Ru (Ru–O–Ru 133°). Through its 6 O, Ru2 shares edges with 4 Bi and 2 Am, and corners with 6 Ru (Ru–O–Ru 131 to 133°).", "The formation energy is relative to rhombohedral Bi, distorted double hcp Am (antiferromagnetic in r²SCAN, unlike the real metal), hcp Ru and O₂ molecules.", "The relaxed crystal is itself among the listed phases, one built by analogy with a form of SmBi₃Ru₄O₁₄.", "In its magnetic order, a distortion shifts atoms by up to 0.02 Å, which is averaged out in the structure that is given. Before that averaging, Am has 8 O (2 at 2.21, 2 at 2.52 and 4 at 2.55 Å)."]}, "run_times": {"relaxation_and_ground_state": ["r²SCAN single point (22 atoms, 50 k-points, spin-polarised): 84 s on 4 vCPUs (Intel Xeon).", "r²SCAN single point, 13 runs (spin-polarised): from 22 s (22 atoms, 5×5×5 k-mesh, light settings) to 2.2 min (44 atoms, 64 k-points, light settings) on 16 vCPUs, summing to 13 min.", "r²SCAN relaxation, 2 runs (22 atoms, 5×5×5 k-mesh, spin-polarised, 5 steps): 58 to 96 s each on 16 vCPUs.", "r²SCAN single point with band energies (22 atoms, 7×7×7 k-mesh, bands at 239 k-points, spin-polarised): 5.3 min on 16 vCPUs (Intel Xeon).", "r²SCAN single point with density of states (22 atoms, 4×4×4 k-mesh, 8×8×8 k-mesh for the density of states, spin-polarised): 88 s on 16 vCPUs (Intel Xeon).", "r²SCAN+SOC single point with density of states (22 atoms, 4×4×4 k-mesh, 8×8×8 k-mesh for the density of states): 8.2 min on 16 vCPUs (Intel Xeon).", "Together these used 8.2 vCPU-hours."]}}